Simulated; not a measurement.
{"formula": "Zr6Fe2Ir", "space_group": "Immm", "property": "relaxed structure and formation energy", "method": {"name": "r²SCAN", "program": "dft", "known_error": "On magnetic metals in our tests, it missed measured formation enthalpies by 0.08 eV per atom and volumes by 2% on average. Its competing phases and elements may have used any of our builds. Put on one zero, their energies agreed within 0.13 meV per atom in nine of ten, but about one magnetic run in fifty ended in another state."}, "notes": ["A learned potential took the relaxation's first steps, and DFT finished it. No distortion of lower symmetry was looked for, except any that an order of spins or orbitals brings, so the crystal may be unstable against one.", "The values with spin–orbit coupling rest on a further run, with no atom moved and the spins started along c. All the others leave it out.", "The hull is built from a list of measured and predicted phases of these elements, in the same method. Most of those were relaxed by a learned potential and then loosely by DFT, which in a few left the potential's cell as it was.", "In our tests the cohesive energies of 22 transition metals missed by 0.4 eV per atom on average, and a compound carries its elements' errors in proportion.", "The states at the Fermi level are averaged over about 0.1 eV.", "A label such as Zr1 counts that element's sites, in the structure's order.", "The formation energy is relative to ω-Zr (lower in r²SCAN than its usual form), ferromagnetic bcc Fe and fcc Ir.", "Our list of phases has no other structure of this formula, so none was compared.", "r²SCAN puts the magnetic metals Cr, Fe and Co too low in energy beside many of their compounds, so one that has been made can seem unstable, most of all where that element is among its competing phases. In our tests, the formation energies of CoSb, Co₂P, Zr₂Co, HfCo₂, FeGe, FeSi and Cr₃Si lay about 0.1 to 0.2 eV per atom above measured ones, but those of Pt's alloys with Cr or Fe (CrPt₃, FePt, FePt₃ and Fe₃Pt) lay about as far below.", "r²SCAN can give a metal moments that are too large, or that the real one lacks, and can choose the wrong order."], "structure": {"cell": {"a": 8.825, "b": 8.78, "c": 8.917}, "sites": [["Zr", "8l", 0, 0.3083, 0.2473], ["Zr", "8m", 0.1972, 0, 0.1716], ["Zr", "8n", 0.2731, 0.3159, 0], ["Fe", "4g", 0, 0.1572, 0], ["Fe", "4i", 0, 0, 0.3824], ["Ir", "2b", 0, 0.5, 0.5], ["Ir", "2d", 0.5, 0, 0.5]], "relaxed_in": "r²SCAN", "before_relaxation": {"source": "a calculated one from the Alexandria database", "space_group": "Immm", "cell": {"a": 8.724, "b": 8.799, "c": 9.035}, "sites": [["Zr", "8l", 0, 0.3086, 0.2491], ["Zr", "8m", 0.1941, 0, 0.1746], ["Zr", "8n", 0.2727, 0.3132, 0], ["Fe", "4g", 0, 0.1584, 0], ["Fe", "4i", 0, 0, 0.3846], ["Ir", "2b", 0, 0.5, 0.5], ["Ir", "2d", 0.5, 0, 0.5]]}}, "values": {"formation_energy_eV_per_atom": -0.216, "energy_above_hull_meV_per_atom": 105, "cohesive_energy_eV_per_atom": 5.84, "band_gap_eV": 0.0, "states_at_fermi_level_per_eV_per_atom": 0.82, "unenhanced_sommerfeld_coefficient_mJ_per_K2_per_mol_of_atoms": 1.93, "density_g_per_cm3": 8.18, "volume_Å3_per_atom": 19.19, "magnetic_order": "antiferromagnetic", "kind_of_order_is_decided_in_this_method": true, "net_moment_μB_per_formula_unit": 0.0, "formation_energy_with_spin_orbit_eV_per_atom": -0.218, "band_gap_with_spin_orbit_eV": 0.0, "states_at_fermi_level_with_spin_orbit_per_eV_per_atom": 0.81, "dimensions_of_bonding": 3, "is_polar": false, "nearest_neighbours_Å": {"Fe–Fe": 2.1, "Zr–Fe": 2.56, "Zr–Ir": 2.77}, "neighbours": {"Zr1": "2 Fe at 2.57 and 2.96 Å, 2 Ir at 2.77 and 2.81 Å and 9 Zr at 3.21 to 3.37 Å", "Zr2": "3 Fe (1 at 2.56 and 2 at 2.70 Å), 9 Zr at 3.06 to 3.36 Å and 1 Ir at 3.08 Å", "Zr3": "3 Fe at 2.78 Å, 2 Ir at 2.90 and 3.42 Å and 9 Zr at 3.21 to 3.36 Å", "Fe1": "8 Zr (2 at 2.57, 4 at 2.70 and 2 at 2.78 Å), 1 Fe at 2.76 Å and 1 Ir at 3.01 Å", "Fe2": "1 Fe at 2.10 Å and 8 Zr (2 at 2.56, 4 at 2.78 and 2 at 2.96 Å)", "Ir1": "12 Zr (4 at 2.81, 4 at 3.08 and 4 at 3.42 Å) [distorted icosahedron]", "Ir2": "8 Zr (4 at 2.77 and 4 at 2.90 Å) and 2 Fe at 3.01 Å"}, "lowest_mixture_of_other_formulas": [{"formula": "ZrFe2", "space_group": "Fd-3m", "share_of_atoms": 0.333, "formation_energy_eV_per_atom": -0.199, "structure_is_from": "the Materials Project"}, {"formula": "Zr2Ir", "space_group": "Pnma", "share_of_atoms": 0.333, "formation_energy_eV_per_atom": -0.765, "structure_is_from": "Alexandria"}, {"formula": "Zr", "share_of_atoms": 0.333}], "energy_above_that_mixture_meV_per_atom": 105}, "run_times": {"relaxation_and_ground_state": ["The learned potential PET-OMat, first guess at the structure, which DFT may not use (18 atoms): 9 s on 4 vCPUs (AMD EPYC).", "r²SCAN single point, 2 runs (18 atoms): 32 s (5×5×5 k-mesh, light settings) and 41 s (3×3×3 k-mesh, spin-polarised) on 4 vCPUs (Intel Xeon).", "r²SCAN single point, 29 runs (spin-polarised): from 13 s (18 atoms, 108 k-points, light settings) to 4.7 min (36 atoms, 96 k-points, light settings) on 16 vCPUs, summing to 39 min.", "r²SCAN relaxation, 5 runs: from 20 s (18 atoms, 108 k-points, 7 steps) to 1.7 min (18 atoms, 96 k-points, spin-polarised, 9 steps) on 16 vCPUs (AMD EPYC), summing to 4.6 min.", "r²SCAN single point, 2 runs (18 atoms, spin-polarised, light settings): 41 s (192 k-points) and 47 s (108 k-points) on 16 vCPUs.", "r²SCAN single point with band energies (36 atoms, 128 k-points, bands at 92 k-points, spin-polarised): 3.2 min on 16 vCPUs (AMD EPYC).", "r²SCAN single point with density of states (36 atoms, 36 k-points, 288-point k-mesh for the density of states, spin-polarised): 72 s on 16 vCPUs (AMD EPYC).", "r²SCAN+SOC single point with density of states (36 atoms, 36 k-points, 288-point k-mesh for the density of states): 7.9 min on 16 vCPUs (AMD EPYC).", "Together these used 16 vCPU-hours."]}}